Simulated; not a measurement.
{"formula": "CaMn3O5", "space_group": "P2_1/m", "property": "magnetic ordering temperature, exchange couplings and magnons", "method": {"name": "r²SCAN+U (U = 1.7 eV on Mn) fit to collinear orders' energies, with a classical Monte Carlo", "program": "The DFT code and UppASD 6.0.2", "known_error": "On oxides and fluorides with a U it was mostly too low, and came within a quarter of the measured ordering temperature for 7 of 9 in our first test but only 1 of 11 in a second, where it gave 0.1 to 2 times the measured one, and it was far too high for a ferromagnetic iodide."}, "notes": ["The couplings are from the energies of collinear orders, with the relaxed crystal held. 75 runs were made, in cells of up to 72 atoms. The k-meshes have 48 to 96 points.", "The Curie–Weiss temperature is much rougher than an ordering temperature, and can have the wrong sign where couplings compete.", "A coupling's neighbours are the number of such pairs that an atom of its first site has, on average.", "With a U the couplings and magnons may still be too strong. Classical spins order too low, which can hide that in the temperature.", "An element's sites are numbered as they come in the structure.", "The remaining notes are on the crystal's structure and ground state.", "In our tests on oxides, the gap in r²SCAN with a U missed measured ones by 0.5 eV on average, and was about as often too wide as too narrow.", "r²SCAN+U can choose the wrong magnetic order, or give one to a crystal that really has none.", "With a U, an order of the d orbitals can distort a crystal far more than it really does."], "caution": "Some of these results are doubtful; see the notes after them.", "values": {"neel_temperature_K": 237, "mean_field_temperature_K": 486, "curie_weiss_temperature_K": 285, "model_keeps_the_order": true, "magnon_bandwidth_meV": 124, "fastest_magnon_speed_km_per_s": 6.9, "slowest_magnon_speed_km_per_s": 4.3, "mean_spins_with_what_they_induce_μB": {"Mn1": 4.0, "Mn2": 4.5}, "chief_couplings": [{"pair": "Mn1–Mn2", "distance_Å": 3.08, "neighbours": 2, "spins": "opposed", "J_meV": -5.6}, {"pair": "Mn1–Mn2", "distance_Å": 3.08, "neighbours": 2, "spins": "opposed", "J_meV": -3.8}, {"pair": "Mn1–Mn2", "distance_Å": 3.08, "neighbours": 2, "spins": "parallel", "J_meV": -1.0}, {"pair": "Mn1–Mn2", "distance_Å": 4.33, "neighbours": 2, "spins": "parallel", "J_meV": 5.7}, {"pair": "Mn1–Mn2", "distance_Å": 4.46, "neighbours": 2, "spins": "parallel", "J_meV": 13.6}, {"pair": "Mn1–Mn2", "distance_Å": 5.63, "neighbours": 2, "spins": "parallel", "J_meV": 2.9}, {"pair": "Mn1–Mn2", "distance_Å": 5.63, "neighbours": 2, "spins": "opposed", "J_meV": -1.5}, {"pair": "Mn1–Mn2", "distance_Å": 5.63, "neighbours": 2, "spins": "opposed", "J_meV": -1.1}, {"pair": "Mn1–Mn2", "distance_Å": 6.4, "neighbours": 2, "spins": "parallel", "J_meV": 1.6}, {"pair": "Mn2–Mn2", "distance_Å": 3.13, "neighbours": 1, "spins": "parallel", "J_meV": 22.8}, {"pair": "Mn2–Mn2", "distance_Å": 3.13, "neighbours": 2, "spins": "opposed", "J_meV": -5.2}, {"pair": "Mn2–Mn2", "distance_Å": 3.23, "neighbours": 1, "spins": "opposed", "J_meV": -3.2}, {"pair": "Mn2–Mn2", "distance_Å": 3.55, "neighbours": 1, "spins": "parallel", "J_meV": 88.9}, {"pair": "Mn2–Mn2", "distance_Å": 5.26, "neighbours": 2, "spins": "opposed", "J_meV": -1.1}, {"pair": "Mn2–Mn2", "distance_Å": 6.17, "neighbours": 1, "spins": "parallel", "J_meV": 3.1}, {"pair": "Mn2–Mn2", "distance_Å": 6.34, "neighbours": 2, "spins": "opposed", "J_meV": 1.1}, {"pair": "Mn2–Mn2", "distance_Å": 6.38, "neighbours": 2, "spins": "parallel", "J_meV": 0.5}, {"pair": "Mn2–Mn2", "distance_Å": 6.45, "neighbours": 2, "spins": "parallel", "J_meV": -8.5}, {"pair": "Mn2–Mn2", "distance_Å": 6.83, "neighbours": 1, "spins": "opposed", "J_meV": 2.4}, {"pair": "Mn2–Mn2", "distance_Å": 6.83, "neighbours": 2, "spins": "parallel", "J_meV": -1.6}, {"pair": "Mn1–Mn1", "distance_Å": 6.27, "neighbours": 2, "spins": "parallel", "J_meV": -1.9}]}, "structure": {"cell": {"a": 3.13, "b": 12.531, "c": 5.258, "beta": 106.34}, "sites": [["Ca", "2e", 0.4585, 0.25, 0.9389], ["Mn", "2a", 0, 0, 0], ["Mn", "4f", 0.2892, 0.6085, 0.5482], ["O", "2e", 0.8017, 0.25, 0.6025], ["O", "4f", 0.0547, 0.1342, 0.1735], ["O", "4f", 0.4336, 0.0464, 0.7313]], "relaxed_in": "r²SCAN+U (U = 1.7 eV on Mn)", "starting_structure": "a calculated one from the Open Quantum Materials Database"}, "ground_state": {"method": "r²SCAN+U", "program": "dft", "energy_above_hull_meV_per_atom": 33, "magnetic_order": "antiferromagnetic"}, "notes_on_the_results": {"notes": ["They are fitted to E = −Σ J e·e over pairs of unit vectors, so a positive J favours parallel spins. There are 42 couplings, out to 7.2 Å, which take in those of longer bonds. Of the couplings, 21 are too small to tell from none, and taken as none. The fit has no separate term for 5 bonds within that reach, the shortest at 6.17 Å, so their couplings are either missing or taken in by others. The fit misses the energies by 1.4 meV per spin, where those energies span 120 meV per spin. So large a misfit could hide weak couplings that matter, so the results are rough. In this method it is a metal, whose couplings can reach much further than these cells show, so the fit is rougher than an insulator's.", "All of one atom's couplings add up to: Mn1 +65.7, Mn2 +142 meV. In such a sum each counts as positive where it favours this order. In the model, parallel spins lie 23 meV per spin above this order, with the structure held.", "In the model this order is stable against every small turn, so no spiral, canting or other order lies lower.", "The magnons are from linear spin-wave theory without anisotropy. The higher magnons would be broadened by the electrons' spin flips.", "With the same couplings, quantum spins that all had one S would have mean-field and Curie–Weiss temperatures (S + 1)/S times as large as these classical ones. But the model's moments differ in size, and if the real spins do too, no such factor holds.", "The remaining notes are on the crystal's structure and ground state.", "The crystal's relaxation began in space group Cmcm with 18 atoms in the primitive cell, and didn't keep that symmetry.", "Against the structure on which the magnetic orders were first compared, the lowest one's relaxation strains the crystal by up to 1.2% and shifts atoms by up to 0.22 Å."]}, "run_times": {"this_property": ["r²SCAN+U single point, 75 runs (spin-polarised): from 26 s (36 atoms, 96 k-points) to 3.0 min (72 atoms, 63 k-points) on 16 vCPUs (AMD EPYC), summing to 90 min.", "UppASD, classical Heisenberg Monte Carlo temperature scan with the model's ground state and spin waves (12 spins and 144 couplings per cell, supercells of some thousands of spins): 37 s on 16 vCPUs (AMD EPYC).", "Together these used 24 vCPU-hours."]}}